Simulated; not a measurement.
{"defect": "interstitial H", "place": "1.7 Å from the electrode's outer plane at interface 1", "stack": "amorphous SiO₂ between Pt(111) electrodes", "series": ["Interstitial H, in a stack of amorphous SiO₂ between Pt(111) electrodes, by its depth", "Interstitials at interface 1, in a stack of amorphous SiO₂ between Pt(111) electrodes, by the element", "Interstitial H at the interface, for amorphous SiO₂ between electrodes, by the electrode"], "model": "The clean cell has 189 atoms and an area of 101 Å², with sides of 10.0 and 10.0 Å. It repeats the electrode and the oxide with no vacuum, so it's a shorted capacitor with two interfaces, whose outer planes of metal are 21.1 Å apart. The electrode is 5 atomic planes of fcc Pt(111). It has r²SCAN's lattice. The oxide has its exact formula, with no further oxygen for the electrode. The learned potential PET-MAD melted the oxide and cooled it over 19 ps to its bulk's density, with springs that kept the electrode whole, the silica fully bonded and the layers from mixing. r²SCAN took the lowest of 2 such stacks, tried 28 local disturbances on it (none of the last round lowered it by over 0.06 eV), and relaxed its atoms and period. It is one model, and a real interface has many structures. A barrier comes from a straight line through the oxide's inner potentials, extended towards the metal, though in a glass they can bend. ", "method": "Plane-wave PAW DFT, with waves that fade out about a cutoff of 510 eV and end at 561, a shifted 2×2×1 k-mesh and 0.2 eV of Gaussian smearing, extrapolated to none. The meta-GGA r²SCAN relaxed all the atoms. The screened hybrid HSE06, the meta-GGA LAK and the GGA PBEsol are single points on its structures. Each functional's last run had a search for lower electronic states, and a free spin unless a note says otherwise. A hybrid gives the oxide the widest gap of these, and is the least suited to the metal. The learned potential PET-MAD tried it in 14 voids of this region, and relaxed 21 more starts around the best. r²SCAN relaxed 5 of the resulting forms. Before r²SCAN's lowest form was chosen, another learned potential relaxed 64 distortions of the best so far, and r²SCAN relaxed 3 of the new forms that it gave. The lattice is the clean stack's. Every formation energy includes r²SCAN's step to a 4×4×1 mesh, which is −0.01 eV. The oxide's band edges are its bulk's in the same functional, lined up by the potential at its inner atoms. A glass's lie in the tails of its bands. The cell is neutral, so any charge on the defect comes from the electrodes, whose Fermi level sets it. Every value is for this cell's 9.9 × 10¹³ defects per cm², with no correction to a lone defect. Inside the oxide that density favours smaller charges, lowers a positive defect's levels and raises a negative one's. No value has vibrations or temperature.", "known_errors": "Against 10 measured barriers for electrons, in stacks with stoichiometric interfaces, HSE06 was 1.34 eV off on average (42% of their size), mostly too low. That failed our check, as it did no better between like cases than predicting no change. Against 8 measured barriers for electrons, in stacks with oxidised interfaces, HSE06 was 0.80 eV off on average (25% of their size), mostly too low. That failed our check, as it did no better between like cases than predicting no change. A defect's shift of the barrier had the measured sign in 9 of 9 cases in HSE06, as a median over sites, though 7 of those medians were under 0.1 eV. No formation energy or size of a shift was checked. Where this model's barriers differ from a real gate's, a defect inside the oxide can take another charge there, and its energy differs by about its charge times that. In r²SCAN, doubling the cell's area (at one k-point) lowered the formation energies of charged defects inside the oxide by 0.07 to 0.21 eV in HfO₂ (four cases, averaging 3.5% of their mean size) and by 0.4 to 0.5 eV in SiO₂ (three, 23%). It moved two in amorphous Al₂O₃ by −0.1 and +0.7 eV, the second of which had rebuilt the small cell's glass, and two at an interface by up to 0.06 eV. A harder search, from other random starts, agreed within 0.02 eV in 22 of 23 sampled cases, and lowered one O vacancy in a glass by 1.4 eV (23%). Both used only PET-MAD. Further starts from another learned potential lowered 5 of 50 cases by over 0.1 eV, by a median of 0.4 eV (19%) and up to 4.8, and the method says whether this case had those. No search annealed, so a lower form can still be missed, above all in a glass.", "notes": ["With a free spin HSE06 makes a false magnet of this electrode (0.54 μB on its average atom), so its values here have no spin.", "With a free spin LAK makes a false magnet of this electrode (0.50 μB on its average atom), so its values here have no spin."], "conventions": "A formation energy exchanges atoms with H₂ molecules. Edges and peaks count from the Fermi level, and the near atoms' places from the defect, with z rising through the oxide from interface 1 to 2. The barrier runs from the Fermi level to the oxide's conduction edge. The bands' shift fades towards a far electrode because the two are shorted. The barrier's shift follows that of the bands back to the nearer interface, and a positive one raises the electrode's effective work function. A peak is one in the density of Kohn–Sham states on the oxide's atoms near the defect, between −5 and +2.8 eV, and isn't a charge transition level. An orbital of both spins that lay wholly on those atoms would count as two states.", "formation_energy_eV": {"HSE06": -0.68, "LAK": -0.6, "r²SCAN": -0.59, "PBEsol": -0.61}, "electron_barrier_of_the_clean_interface_eV": {"HSE06": 3.89, "LAK": 3.2, "r²SCAN": 3.5, "PBEsol": 3.14}, "shift_of_that_barrier_eV": {"HSE06": -0.02, "LAK": -0.02, "r²SCAN": -0.02, "PBEsol": -0.03}, "agreement_of_the_functionals": {"formation_energy": "the same sign in all, with a spread of 0.09 eV, or 15% of its mean size", "shift_of_the_barrier": "within 0.02 eV of zero in some, with a spread of 0.01 eV"}, "relaxed_structure": {"r²SCAN": {"bonds_angstrom": {"H190": {"Pt65": 1.54}}, "largest_move_of_a_host_atom_angstrom": {"within 5 Å": 0.17, "beyond": 0.03}, "near_atoms_angstrom": {"H190": [0.0, 0.0, 0.0], "Pt65": [0.15, 0.15, -1.52], "O160": [-0.65, 2.48, 1.67], "Pt61": [-2.48, -0.43, -1.76], "Pt64": [-0.58, -2.47, -1.75], "Pt68": [2.13, -1.79, -1.77], "Pt62": [-1.73, 2.22, -1.78], "O107": [0.9, 0.95, 3.14], "Pt66": [0.96, 2.83, -1.68], "Pt69": [2.87, 0.86, -1.67], "Si93": [-0.5, 1.75, 3.11], "O119": [-1.78, 0.77, 3.24], "O165": [3.22, -0.03, 2.14], "Si104": [2.13, -0.08, 3.32], "O169": [1.51, -1.57, 3.4], "Si156": [-0.11, 3.97, 1.35], "O181": [0.23, 4.22, -0.21]}}}, "other_minima_without_the_electronic_search": {"r²SCAN": [{"eV_higher": 0.07, "bonded_to": "one Pt"}, {"eV_higher": 0.1, "bonded_to": "two Pt"}, {"eV_higher": 0.16, "bonded_to": "three Pt"}]}, "electrons": {"HSE06": {"oxide_edges_nearest_the_defect_in_the_clean_stack_eV": {"valence": -3.58, "conduction": 3.89}, "those_edges_as_the_layer_of_defects_shifts_them_eV": {"valence": -3.6, "conduction": 3.88}, "peaks_that_it_adds_in_that_gap": "none found", "bader_electrons_gained_by_the_electrode": 0.04, "bader_charges": {"H190": 0.05, "Pt65": 0.01}, "their_changes_from_the_clean_stack": {"Pt65": 0.03}, "shift_of_the_oxide's_bands_eV_by_distance_from_that_interface": {"4 Å": -0.01, "7 Å": -0.02, "11 Å": -0.01, "14 Å": -0.01, "17 Å": 0.0}}, "LAK": {"oxide_edges_nearest_the_defect_in_the_clean_stack_eV": {"valence": -3.02, "conduction": 3.2}, "those_edges_as_the_layer_of_defects_shifts_them_eV": {"valence": -3.03, "conduction": 3.19}, "peaks_that_it_adds_in_that_gap": "none found", "bader_electrons_gained_by_the_electrode": 0.0, "bader_charges": {"H190": 0.01, "Pt65": 0.06}, "their_changes_from_the_clean_stack": {"Pt65": 0.07}, "shift_of_the_oxide's_bands_eV_by_distance_from_that_interface": {"4 Å": -0.01, "7 Å": -0.01, "11 Å": -0.01, "14 Å": 0.0, "17 Å": 0.0}}, "r²SCAN": {"oxide_edges_nearest_the_defect_in_the_clean_stack_eV": {"valence": -2.86, "conduction": 3.5}, "those_edges_as_the_layer_of_defects_shifts_them_eV": {"valence": -2.87, "conduction": 3.49}, "peaks_that_it_adds_in_that_gap": "none found", "bader_electrons_gained_by_the_electrode": 0.02, "bader_charges": {"H190": 0.03, "Pt65": 0.02}, "their_changes_from_the_clean_stack": {"Pt65": 0.04}, "spin_on_the_near_atoms_muB": 0.0, "shift_of_the_oxide's_bands_eV_by_distance_from_that_interface": {"4 Å": -0.01, "7 Å": -0.01, "11 Å": -0.01, "14 Å": 0.0, "17 Å": 0.0}}, "PBEsol": {"oxide_edges_nearest_the_defect_in_the_clean_stack_eV": {"valence": -2.49, "conduction": 3.14}, "those_edges_as_the_layer_of_defects_shifts_them_eV": {"valence": -2.51, "conduction": 3.12}, "peaks_that_it_adds_in_that_gap": "none found", "bader_electrons_gained_by_the_electrode": 0.06, "bader_charges": {"H190": 0.06, "Pt65": -0.02}, "their_changes_from_the_clean_stack": {"Pt65": 0.0}, "spin_on_the_near_atoms_muB": 0.0, "shift_of_the_oxide's_bands_eV_by_distance_from_that_interface": {"4 Å": -0.02, "7 Å": -0.02, "11 Å": -0.01, "14 Å": -0.01, "17 Å": 0.0}}}, "run_times": ["survey of an interstitial's places with the learned potential PET-MAD (190 atoms): 61 s on 16 vCPUs (AMD EPYC).", "search of the defect's forms with the learned potential PET-MAD (190 atoms): 297 s on 16 vCPUs (AMD EPYC).", "relaxation with r²SCAN, 9 runs (189 to 190 atoms): 81 to 377 s each on 16 vCPUs (AMD EPYC, Intel Xeon).", "single point with r²SCAN, 2 runs (189 to 190 atoms): 878 to 969 s each on 16 vCPUs (AMD EPYC).", "relaxations with a learned potential, and not DFT (190 atoms): 8 s on one shared H100.", "single point with r²SCAN, 2 runs (189 to 190 atoms): 101 to 134 s each on 32 vCPUs (AMD EPYC).", "single point with HSE06, 3 runs (189 to 190 atoms): 49 to 254 s each on one H200.", "single point with LAK, 3 runs (189 to 190 atoms): 237 to 2,340 s each on 16 vCPUs (AMD EPYC).", "single point with PBEsol, 2 runs (189 to 190 atoms): 411 to 429 s each on 16 vCPUs (AMD EPYC)."]}